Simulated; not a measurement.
{"formula": "CsLaSeS", "space_group": "R3m", "property": "effective masses", "method": {"name": "r²SCAN+rVV10 without spin–orbit coupling or phonons, as the bare bands' conductivity masses, averaged over each edge's carriers at 300 K", "program": "The DFT code and BoltzTraP2 26.3.1", "known_error": "In our tests against HSE06 with spin–orbit coupling, r²SCAN's mean masses were 8% off for the electrons of 12 semiconductors and 13% off for the holes of nine, which were mostly too light."}, "notes": ["A carrier's mass is the harmonic mean over directions.", "The distance to the next band is the least at one k-point, among the states within 0.1 eV of the edge.", "Spin–orbit coupling splits a degenerate valence top, and can make the holes' density-of-states mass lighter.", "Coordinates of k are in the reciprocal axes of the conventional cell.", "The remaining notes are on the crystal's structure and ground state.", "The gap in r²SCAN+rVV10 is typically 20 to 30% too narrow, by our tests."], "structure": {"cell": {"a": 4.38, "c": 24.534}, "sites": [["Cs", "3a", 0, 0, 0], ["La", "3a", 0, 0, 0.4954], ["Se", "3a", 0, 0, 0.2296], ["S", "3a", 0, 0, 0.7688]], "relaxed_in": "r²SCAN+rVV10", "starting_structure": "a calculated one from the Open Quantum Materials Database"}, "values": {"electron_mass_mₑ": 0.58, "electron_masses_by_direction_mₑ": {"in the ab plane": 0.57, "along c": 0.62}, "electron_density_of_states_mass_mₑ": 1.4, "effective_density_of_conduction_states_at_300_K_per_cm3": 4.1e+19, "conduction_bottom_at": "zone-boundary point k = (0, 0.5, 1)", "distance_to_the_next_conduction_band_eV": 1.24, "hole_mass_mₑ": 1.4, "hole_masses_by_direction_mₑ": {"in the ab plane": 1.0, "along c": 4.5}, "hole_density_of_states_mass_mₑ": 2.6, "effective_density_of_valence_states_at_300_K_per_cm3": 1e+20, "valence_top_at": "Γ", "distance_to_the_next_valence_band_eV": 0.0}, "ground_state": {"method": "r²SCAN+rVV10", "program": "dft", "energy_above_hull_meV_per_atom": 5, "magnetic_order": "none"}, "notes_on_the_results": {"notes": ["Two bands meet at the valence top, to within 5 meV."]}, "run_times": {"this_property": ["r²SCAN+rVV10 single point with band energies, 4 runs (4 atoms, 81 k-points): from 10 s (bands at 50 k-points) to 35 s (bands at 257 k-points) on 4 vCPUs (Intel Xeon), summing to 83 s.", "r²SCAN+rVV10 single point with band energies, 2 runs (4 atoms, 81 k-points, bands at 320 k-points): 18 to 20 s each on 16 vCPUs (Intel Xeon).", "BoltzTraP2, band interpolation and Boltzmann transport (4 atoms, 4 bands, 602 irreducible k-points): 26 s on 4 vCPUs (AMD EPYC).", "Together these used 17 vCPU-minutes."]}}